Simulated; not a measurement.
{"formula": "AgNiSe2", "space_group": "P6_3/mmc", "property": "orbital make-up of the electronic states", "method": {"name": "r²SCAN, with Löwdin's projections of the states", "program": "our DFT code", "known_error": "In our tests on 61 crystals, our DFT code and VASP agreed within 0.05 eV on a centre and 1 point on a share nine times in ten, but another choice of orbitals often changes a share by 10 to 60% of itself, and typically moves a centre by 0.1 eV, or by 0.3 for an early metal's d and 0.7 for a metal's p."}, "notes": ["Our DFT code projects the states on free atoms' orbitals, made orthogonal by Löwdin's method, and our own script averages over energy, so counts and shares are approximate.", "A shell's centre is the mean energy of the middle 80% of its filled states, over all its element's atoms, and its marks are the means around their 10% and 90% points. Its count includes its share of the bonds, so a formally empty shell has one too.", "Energies are from the Fermi level, and states are counted down to −12 eV, or −17 for Se 4p. A shell may have gaps between its marks, so its centre is a mean and needn't be a level. Weight in a distant band can pull a mark far out, and the centre too.", "Densities of states are of both spins, and are converged to about 5%, except beside narrow peaks and in dips. Those at the Fermi level are averaged over about 0.1 eV, so beside a steep edge they take in its tail.", "The rest of the states lies in shells that aren't named, such as most elements' outer s, or in no orbital, as between the atoms. Most metals' empty p shells aren't projected on, so their neighbours' counts and shares take in part of that weight.", "These states are calculated without spin–orbit coupling, which would split Se 4p.", "The remaining notes are on the crystal's structure and ground state.", "Without a U, r²SCAN can turn an insulating sulfide or selenide with moments into a metal, as r²SCAN did GaV₄S₈ in our tests, though most such metals had no gap in HSE06 either.", "r²SCAN can give a metal moments that are too large, or that the real one lacks, and can choose the wrong order."], "caution": "The crystal's structure or ground state is in some doubt; see the notes after the results.", "structure": {"cell": {"a": 3.561, "c": 15.085}, "sites": [["Ag", "2c", "1/3", "2/3", 0.25], ["Ni", "2a", 0, 0, 0], ["Se", "4f", "1/3", "2/3", 0.085]], "relaxed_in": "r²SCAN", "starting_structure": "a calculated one from the Alexandria database"}, "values": {"filled_shells": {"Ag 4d": {"electrons_per_atom": 9.8, "centre_eV": -4.15, "lower_mark_eV": -5.2, "upper_mark_eV": -3.2}, "Ni 3d": {"electrons_per_atom": 8.6, "centre_eV": -2.66, "lower_mark_eV": -4.5, "upper_mark_eV": -1.4}, "Se 4p": {"electrons_per_atom": 4.6, "centre_eV": -3.55, "lower_mark_eV": -6.0, "upper_mark_eV": -0.9}}, "states_at_the_fermi_level_per_eV_per_atom": 0.44, "mean_states_per_eV_per_atom_in_ranges_from_the_fermi_level": {"−1.5 to 0 eV": 0.44, "−0.3 to 0 eV": 0.45, "0 to 0.3 eV": 0.26, "0 to 1.5 eV": 0.42}, "shares_at_the_fermi_level_percent": {"Se 4p": 60, "Ni 3d": 25, "Ag 4d": 3, "the rest": 12}, "states_at_the_fermi_level_per_eV_per_atom_of_its_element": {"Ag 4d": 0.057, "Ni 3d": 0.45, "Se 4p": 0.53}}, "ground_state": {"method": "r²SCAN", "program": "our DFT code", "energy_above_hull_meV_per_atom": 59, "magnetic_order": "antiferromagnetic"}, "notes_on_the_results": {"notes": ["Within 1.5 eV of the Fermi level the density of states, per eV and atom and averaged over about 0.1 eV, is highest (0.97) at the lower end of that range. Within 1.5 eV of the Fermi level it is lowest (0.18) at +0.30 eV.", "The remaining notes are on the crystal's structure and ground state.", "The Ni ions lie on a symmetry axis and, by a rough count from the net moment, may have their d level partly filled, and no run started from a Jahn–Teller distortion that alternates from ion to ion. So r²SCAN could have missed a gap that needs such a distortion, or an order of the orbitals or charges."]}, "run_times": {"this_property": ["Our DFT code, r²SCAN single point with density of states (8 atoms, 432 k-points, 2,205-point k-mesh for the density of states, spin-polarised): 36 s on 16 vCPUs (Intel Xeon)."]}}